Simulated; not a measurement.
{"formula": "Ti2Fe12P7", "space_group": "P-6", "property": "electric field gradients and quadrupole couplings", "method": {"name": "r²SCAN", "program": "dft", "known_error": "In our tests on 74 crystals, none a known magnet or with a U, 83 quadrupole couplings lay typically 10% from the measured ones, but small ones can be far off, and in four salts with nearly degenerate d orbitals Fe's Mössbauer splittings were mostly 1.6 to 3 times too large."}, "notes": ["The gradients are for atoms at rest. Vzz is the tensor's principal value of largest size. A coupling is the size of eQVzz/h, for the isotope's tabulated quadrupole moment Q (Stone, IAEA, INDC(NDS)-0833, 2021). A site's number counts its element's sites in the structure's order.", "The remaining notes are on the crystal's structure and ground state.", "r²SCAN puts the magnetic metals Cr, Fe and Co too low in energy beside many of their compounds, so one that has been made can seem unstable, most of all where that element is among its competing phases.", "r²SCAN can give a metal moments that are too large, or that the real one lacks, and can choose the wrong order."], "caution": "Some of these results are doubtful; see the notes after them.", "structure": {"cell": {"a": 8.804, "c": 3.567}, "sites": [["Ti", "1a", 0, 0, 0], ["Ti", "1d", "1/3", "2/3", 0.5], ["Fe", "3j", 0.0962, 0.3938, 0], ["Fe", "3j", 0.3834, 0.2115, 0], ["Fe", "3k", 0.0531, 0.7697, 0.5], ["Fe", "3k", 0.5428, 0.115, 0.5], ["P", "1e", "2/3", "1/3", 0], ["P", "3j", 0.0882, 0.6339, 0], ["P", "3k", 0.2528, 0.0426, 0.5]], "relaxed_in": "r²SCAN", "starting_structure": "a guess, made by putting other elements into another crystal's structure, and relaxing or resizing it with learned potentials"}, "values": {"sites": {"Ti1": {"Vzz_1e21_V_per_m2": 1.27, "asymmetry": 0.35, "Vzz_axis": "along c", "isotope": "49Ti", "quadrupole_coupling_size_MHz": 7.58, "highest_NQR_line_MHz": 1.6}, "Ti2": {"Vzz_1e21_V_per_m2": -0.7, "asymmetry": 0.47, "Vzz_axis": "at right angles to c", "isotope": "49Ti", "quadrupole_coupling_size_MHz": 4.17, "highest_NQR_line_MHz": 0.873}, "Fe1": {"Vzz_1e21_V_per_m2": -3.23, "asymmetry": 0.32}, "Fe2": {"Vzz_1e21_V_per_m2": 3.1, "asymmetry": 0.43}, "Fe3": {"Vzz_1e21_V_per_m2": -2.84, "asymmetry": 0.07}, "Fe4": {"Vzz_1e21_V_per_m2": 7.51, "asymmetry": 0.74}, "P1": {"Vzz_1e21_V_per_m2": 3.92, "asymmetry": 0.22}, "P2": {"Vzz_1e21_V_per_m2": -3.49, "asymmetry": 0.58}, "P3": {"Vzz_1e21_V_per_m2": -2.23, "asymmetry": 0.94}}}, "ground_state": {"method": "r²SCAN", "program": "dft", "energy_above_hull_meV_per_atom": 41, "magnetic_order": "antiferromagnetic", "kind_of_order_is_decided_in_this_method": false}, "notes_on_the_results": {"notes": ["At Fe1, Fe2, Fe3, Fe4, P1, P2 and P3, a coarser mesh of k-points may change the gradient by up to a quarter, or by 0.04 × 10²¹ V/m² where it is small.", "The gradients are those of the magnetic state, whose order, uneven filling of the orbitals or slight distortion can give a site a gradient or an asymmetry that the structure's symmetry forbids. Where it makes a site's atoms differ, the largest is given. Vzz runs from −3.23 to −2.80 at Fe1, from −1.15 to +3.10 at Fe2, from −2.84 to +2.16 at Fe3, from +7.01 to +7.51 at Fe4, from −3.49 to −2.62 at P2 and from −2.23 to −1.91 at P3. An NQR line leaves out the hyperfine field of that order, which would split it.", "Where the asymmetry is near 1, Vzz's sign and axis say little.", "The remaining notes are on the crystal's structure and ground state.", "The magnetic order is undecided, since the lowest states are too close to rank with confidence.", "In its magnetic order, a distortion strains the crystal by up to 0.8% and shifts atoms by up to 0.07 Å, which is averaged out in the structure that is given."]}, "run_times": {"this_property": ["r²SCAN single point with electric field gradients, 2 runs (42 atoms, spin-polarised): 3.5 min (108 k-points) and 9.5 min (216 k-points) on 16 vCPUs (AMD EPYC)."]}}